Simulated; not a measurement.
{"formula": "C12H22CdN4O14", "space_group": "P-1", "property": "relaxed structure and formation energy", "method": {"name": "r²SCAN+rVV10", "program": "dft", "known_error": "On molecular and organic crystals with hydrogen in our tests, none with a Hubbard U, it put 14 formation energies 0.1 eV per atom below their measured enthalpies, and made volumes 5% too small, on average. Its competing phases and elements may have used any of our builds. Put on one zero, their energies agreed within 0.13 meV per atom in nine of ten, but about one magnetic run in fifty ended in another state."}, "notes": ["The hull is built from a list of measured and predicted phases of these elements, in the same method. Most of those were relaxed by a learned potential and then loosely by DFT, which in a few left the potential's cell as it was.", "The formation energy leaves out zero-point energy, which matters with so much hydrogen, and in our tests those of compounds rich in N–H bonds lay 0.06 to 0.19 eV per atom below their measured enthalpies.", "The cohesive energy is relative to free atoms, and not to free molecules.", "An organic compound can lie far above the hull and still keep, since its bonds change only over high barriers.", "The groups are judged by their atoms' distances, and leave out bonds to metals.", "A label such as N1 counts that element's sites, in the structure's order.", "The formation energy is relative to N₂ molecules, H₂ molecules, hcp Cd, graphite and O₂ molecules.", "Our list of phases has no other structure of this formula, so none was compared.", "In a crystal of molecules, the gap in r²SCAN+rVV10 was typically 35 to 45% narrower than by G₀W₀ in our tests."], "values": {"formation_energy_eV_per_atom": -0.745, "energy_above_hull_meV_per_atom": 100, "cohesive_energy_eV_per_atom": 4.6, "band_gap_eV": 3.53, "gap_is_direct": false, "least_direct_gap_eV": 3.54, "density_g_per_cm3": 1.98, "volume_Å3_per_atom": 8.83, "magnetic_order": "none", "covalent_groups_of_non_metals_per_formula_unit": {"C6H5N2O4": 2, "H2O": 6}, "dimensions_of_bonding": 0, "is_polar": false, "nearest_neighbours_Å": {"H–O": 0.97, "N–H": 1.04, "H–C": 1.09, "C–O": 1.23, "N–C": 1.33, "Cd–O": 2.29}, "neighbours": {"N1": "2 C at 1.33 and 1.36 Å (107° apart) and 1 Cd at 2.31 Å", "N2": "1 H at 1.04 Å and 2 C at 1.35 and 1.37 Å (C–N–C 108°)", "H1, H2 and H7": "1 C at 1.09 Å", "H3": "1 O at 1.04 Å, facing 1 O at 1.44 Å (O–H···O 174°)", "H4, H8 and H9": "1 O at 0.98 Å, facing 1 O at 1.78 to 1.82 Å (O–H···O 168 to 170°)", "H5 and H11": "1 O at 0.98 to 0.99 Å, facing 1 O at 1.69 to 1.74 Å (O–H···O 164 to 176°)", "H6": "1 N at 1.04 Å, facing 1 O at 1.71 Å (N–H···O 171°)", "H10": "1 O at 0.97 Å, facing 1 O at 2.13 Å (O–H···O 169°)", "Cd": "4 O (2 at 2.29 and 2 at 2.33 Å) and 2 N at 2.31 Å [CdO₄N₂ octahedron, angles 74 to 106°]", "C1 and C6": "2 O at 1.23 to 1.31 Å (121 to 123° apart) and 1 C at 1.47 Å", "C2 and C5": "1 N at 1.36 to 1.37 Å and 2 C at 1.39 to 1.47 Å", "C3": "2 N at 1.33 and 1.35 Å and 1 C at 1.47 Å", "C4": "3 H at 1.09 Å and 1 C at 1.47 Å", "O1": "1 C at 1.26 Å and 1 Cd at 2.29 Å (C–O–Cd 117°)", "O2 and O6": "1 C at 1.23 to 1.26 Å", "O3": "1 H at 1.04 Å and 1 C at 1.31 Å", "O4": "2 H at 0.98 and 0.99 Å (108° apart) and 1 Cd at 2.33 Å", "O5 and O7": "2 H at 0.97 to 0.98 Å (104 to 107° apart)"}, "lowest_mixture_of_other_formulas": [{"formula": "(NH4)4(CO3)(HCO3)2·H2O", "space_group": "Fmm2", "share_of_atoms": 0.698, "formation_energy_eV_per_atom": -0.915, "structure_is_from": "the Materials Project"}, {"formula": "C", "share_of_atoms": 0.151}, {"formula": "CdCO3", "space_group": "R-3c", "share_of_atoms": 0.094, "formation_energy_eV_per_atom": -1.547, "structure_is_from": "the Materials Project"}, {"formula": "H2O", "space_group": "R-3", "share_of_atoms": 0.057, "formation_energy_eV_per_atom": -1.067, "structure_is_from": "the Materials Project"}], "energy_above_that_mixture_meV_per_atom": 100}, "structure": {"cell": {"a": 6.771, "b": 8.709, "c": 9.583, "alpha": 63.85, "beta": 78.47, "gamma": 67.43}, "sites": [["N", "2i", 0.1414, 0.0774, 0.7477], ["N", "2i", 0.2443, 0.1762, 0.5009], ["H", "2i", 0.054, 0.432, 0.7006], ["H", "2i", 0.1971, 0.4828, 0.5174], ["H", "2i", 0.2376, 0.7127, 0.5909], ["H", "2i", 0.1885, 0.2954, 0.0339], ["H", "2i", 0.2454, 0.4579, 0.9039], ["H", "2i", 0.285, 0.2645, 0.3928], ["H", "2i", 0.3363, 0.3477, 0.6907], ["H", "2i", 0.3509, 0.8809, 0.18], ["H", "2i", 0.3322, 0.4123, 0.1394], ["H", "2i", 0.3274, 0.5542, 0.2003], ["H", "2i", 0.4651, 0.7831, 0.0637], ["Cd", "1a", 0, 0, 0], ["C", "2i", 0.1194, 0.7819, 0.7986], ["C", "2i", 0.1702, 0.9478, 0.695], ["C", "2i", 0.189, 0.2135, 0.6285], ["C", "2i", 0.1926, 0.3789, 0.634], ["C", "2i", 0.2357, 1.0076, 0.5392], ["C", "2i", 0.2911, 0.9261, 0.4254], ["O", "2i", 0.0469, 0.765, 0.9346], ["O", "2i", 0.1472, 0.664, 0.747], ["O", "2i", 0.2903, 0.7602, 0.4746], ["O", "2i", 0.328, 0.8247, 0.1182], ["O", "2i", 0.305, 0.3457, -0.0051], ["O", "2i", 0.3385, 0.0102, 0.2891], ["O", "2i", 0.3562, 0.426, 0.2304]], "relaxed_in": "r²SCAN+rVV10", "before_relaxation": {"source": "a measured one from the Crystallography Open Database", "space_group": "P-1", "cell": {"a": 7.188, "b": 8.895, "c": 9.771, "alpha": 63.15, "beta": 76.75, "gamma": 66.22}, "sites": [["N", "2i", 0.1422, 0.0676, 0.7551], ["N", "2i", 0.2458, 0.1634, 0.511], ["H", "2i", 0.0663, 0.4213, 0.6833], ["H", "2i", 0.2247, 0.4425, 0.5419], ["H", "2i", 0.2427, 0.7245, 0.5752], ["H", "2i", 0.251, 0.27, 0.056], ["H", "2i", 0.263, 0.424, 0.936], ["H", "2i", 0.284, 0.232, 0.422], ["H", "2i", 0.3001, 0.3277, 0.7091], ["H", "2i", 0.308, 0.936, 0.1], ["H", "2i", 0.334, 0.411, 0.166], ["H", "2i", 0.334, 0.521, 0.229], ["H", "2i", 0.423, 0.782, 0.081], ["Cd", "1a", 0, 0, 0], ["C", "2i", 0.1196, 0.7759, 0.8079], ["C", "2i", 0.1678, 0.9414, 0.7019], ["C", "2i", 0.1917, 0.2002, 0.6373], ["C", "2i", 0.1961, 0.3622, 0.6435], ["C", "2i", 0.233, 0.9995, 0.5493], ["C", "2i", 0.2831, 0.9203, 0.4347], ["O", "2i", 0.0494, 0.7618, 0.941], ["O", "2i", 0.1506, 0.6597, 0.7574], ["O", "2i", 0.2756, 0.7607, 0.4831], ["O", "2i", 0.3131, 0.8362, 0.1149], ["O", "2i", 0.3235, 0.3294, 0.0042], ["O", "2i", 0.3291, 0.0034, 0.3013], ["O", "2i", 0.3486, 0.4207, 0.2413]]}}, "measured": ["The calculation began from the structure of COD 8107107 (Xiong et al., Zeitschrift für Kristallographie - New Crystal Structures, 2016, doi:10.1515/ncrs-2016-0068)."], "notes_on_the_results": {"notes": ["DFT reaches this structure both by itself and after a learned potential has taken the relaxation's first steps. No distortion of lower symmetry was looked for, except any that an order of spins or orbitals brings, so the crystal may be unstable against one.", "Its volume ends 8% smaller than in the measured structure from which it began. The calculation leaves out thermal and zero-point expansion.", "The strongest bonds, judged by their lengths, form separate CdC₁₂O₁₀N₄H₁₄ and H₂O groups, and the shortest contact between those is H–O at 1.69 Å. Between atoms other than H it is O–O at 2.66 Å.", "No moments survive from a start with parallel spins.", "The band gap is indirect, from a point near k = (0.01, 0.22, 0.53) to a point near k = (−0.06, 0.33, 0.19). The least direct gap lies at the zone-boundary point k = (0, 0.5, 0.5). Here k is in the reciprocal axes of the conventional cell."]}, "run_times": {"relaxation_and_ground_state": ["The learned potential PET-MAD, first guess at the structure, which DFT may not use (53 atoms): 36 s on 4 vCPUs (AMD EPYC).", "r²SCAN+rVV10 single point, 2 runs (53 atoms, 24 k-points, spin-polarised): 12 to 16 s each on 16 vCPUs.", "r²SCAN+rVV10 relaxation, 4 runs (53 atoms): from 17 s (18 k-points, 7 steps) to 39 s (24 k-points, 13 steps) on 16 vCPUs (AMD EPYC), summing to 99 s.", "r²SCAN+rVV10 single point with band energies, 2 runs (53 atoms, 36 k-points): 18 s (bands at 60 k-points) and 22 s (bands at 93 k-points) on 16 vCPUs (AMD EPYC).", "Together these used 47 vCPU-minutes."]}}